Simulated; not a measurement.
{"formula": "CsCdBr3", "space_group": "P6_3/mmc", "property": "point defect", "of": {"defect": "Se on Br's site"}, "method": {"name": "r²SCAN+rVV10 supercell at one k-point, searched from several starting structures in PBEsol, corrected for its size, and set against HSE06's band edges", "program": "VASP 6.6.1, with our DFT code for the band edges and the permittivity, and pydefect 0.10.1 for the correction", "known_error": "Twenty-four acceptors' levels were 0.26 eV from measured ones on average, and mostly too deep; formation energies were 0.5 eV off for Schottky and Frenkel pairs, nearly all in halides, and a like calculation of neutral oxygen vacancies was 0.8 eV off."}, "notes": ["Charges from +3 to −1 were calculated, in a supercell of 50 atoms whose images lie 10.1 Å apart. There, at one mean-value k-point, away from Γ, VASP relaxed 19 defect structures with PBEsol, and then, with r²SCAN+rVV10, the best at each charge that the defect held. A relaxation stops, often at its first step in the second functional, once it is predicted to gain under 4 meV more in the first or 8 meV in the second, and that gain is counted. One that runs out of steps may have up to 50 meV left. The size correction (after Kumagai and Oba) uses a static permittivity of 6.8 to 10.9 by axis.", "The remaining notes are on the crystal's structure and ground state.", "The gap of a halide in r²SCAN+rVV10 is typically 25 to 35% too narrow, by our tests."], "caution": "Some of these results are doubtful; see the notes after them.", "structure": {"cell": {"a": 7.637, "c": 6.656}, "sites": [["Cs", "2c", "1/3", "2/3", 0.25], ["Cd", "2a", 0, 0, 0], ["Br", "6h", 0.8321, 0.6642, 0.25]], "relaxed_in": "r²SCAN+rVV10", "starting_structure": "a measured one from the Crystallography Open Database"}, "values": {"host_band_gap_eV": 4.12, "stable_charges": [3, 1, 0, -1], "transition_levels": [{"charges": "+3/+1", "above_valence_band_eV": 0.37, "below_conduction_band_eV": 3.75}, {"charges": "+1/0", "above_valence_band_eV": 1.31, "below_conduction_band_eV": 2.81}, {"charges": "0/-1", "above_valence_band_eV": 1.7, "below_conduction_band_eV": 2.42}], "formation_energy_with_fermi_level_at_valence_band_top_eV": {"+3": -0.66, "+2": -0.05, "+1": 0.09, "0": 1.4, "-1": 3.1}, "formation_energy_with_fermi_level_in_mid_gap_eV": 1.04, "growth_for_these_energies": {"favours_the_defect": "most", "chemical_potentials_from_elements_at_0_K_eV": {"Se": -0.24, "Br": -1.08}, "in_equilibrium_with": ["Br₂ gas at 1000 K and 1 bar", "solid CsBr from the Materials Project", "solid CdSe from the Materials Project"]}, "unpaired_electrons": {"+3": 0, "+1": 0, "0": 1, "-1": 0}, "capture_of_a_carrier": {"charge_before": 0, "captures": "electron", "zero_phonon_line_eV": 2.42, "relaxation_energy_eV": 0.78, "mean_phonon_energy_meV": 15, "huang_rhys_factor": 51.9, "classical_barrier_to_nonradiative_capture_eV": 0.86, "emission_peak_if_radiative_eV": 1.64, "emission_width_at_300_K_eV": 0.48}}, "ground_state": {"method": "r²SCAN+rVV10", "program": "our DFT code", "energy_above_hull_meV_per_atom": 0, "magnetic_order": "none"}, "notes_on_the_results": {"notes": ["Aligned by the mean electrostatic potential, HSE06's valence-band top lies 0.41 eV below r²SCAN+rVV10's, and its conduction-band bottom 0.19 eV above r²SCAN+rVV10's, whose gap is 3.51 eV with the supercell's settings. Unless it is said below, a deep level stays put while those edges move, so its depth changes by that edge's shift.", "The level (+3/+1) takes more than one electron at once (negative U), and there the charge +2 lies 0.23 eV higher.", "At a charge of −1, it has 2 Cd at 2.59 Å and 2 Cs at 3.70 Å, where Br had 2 Cd at 2.78 Å and 2 Cs at 3.82 Å. At a charge of 0, with one unpaired electron and 81% of the atoms' spin on one Se, it has 2 Cd at 2.73 Å and 2 Cs at 3.89 to 4.01 Å, where Br had 2 Cd at 2.78 Å and 2 Cs at 3.82 Å. At a charge of +1, it has 1 Br at 2.36 Å, 2 Cd at 2.74 to 2.77 Å and 1 Cs at 3.67 Å, where Br had 2 Cd at 2.78 Å and 2 Cs at 3.82 Å (of which 1 Cs is now 4.47 Å away), and lies 0.4 Å off the site, and one Br atom has moved 1.8 Å towards the defect's site. At a charge of +3, it has 2 Br at 2.40 to 2.43 Å, where Br had 2 Cd at 2.78 Å and 2 Cs at 3.82 Å (of which 2 Cs are now 4.50 Å away and 2 Cd are now 3.35 to 4.26 Å away), and lies 1.3 Å off the site, and 2 Br atoms have moved 1.1 to 1.2 Å towards the defect's site.", "At a charge of 0 the defect can capture an electron from the conduction-band bottom, which frees 2.42 eV. The atoms then move, by 7.3 amu^½ Å in mass-weighted distance, and give 0.78 eV to phonons, so the emission peaks at 1.64 eV. Of that relaxation, 0.28 eV is the correction for the cell's size, mostly for the ions' polarisation beyond it. The motion and its forces are only those within the cell. By the forces that set off that motion, the phonons' mean energy is 15 meV, and so the Huang–Rhys factor is 52. That makes the band 0.26 eV wide at half its height in the cold, and 0.48 eV at 300 K. The two states' parabolas cross 0.86 eV up, which is the classical barrier to capture without light. Any error in HSE06's gap passes into these energies. Stiff modes rule the phonons' mean energy, so the Huang–Rhys factor is a lower bound. The electron is taken from its band's edge, though by this method it first traps itself in this crystal, by 0.41 eV, which would lower the zero-phonon line by as much. In our tests in GaN, this method's emission peaks were 0.15 to 0.9 eV too low.", "Br₂ is taken as no richer than at 1000 K and 1 bar, and all else is at 0 K. With the Fermi level less than 0.22 eV above the valence-band top, or less than 1.02 eV below the conduction-band bottom, its energy is below zero, so it would form until it had pushed the Fermi level back.", "The level (+3/+1) lies inside r²SCAN's own valence band, and would leave the gap if it moved with that edge to HSE06's. By this method, the last hole at a charge of +3 is bound hardly more deeply, if at all, than one that traps itself in the perfect crystal, which gains 0.40 eV with its self-interaction avoided. So it may belong or pass to the host, and that charge may not be stable. Only the nearest neighbours are listed, so longer bonds may be left out. HSE06 often makes so wide a gap too narrow, by a few tenths of an eV or, in the widest, by over 2 eV, so levels may lie further from one edge or both than is given, and one just inside the true gap may be missed. The edges' error also passes into the formation energies of charged states, and of those with a shallow or localised carrier.", "The remaining notes are on the crystal's structure and ground state.", "The crystal's relaxation began in space group P6_3mc with 10 atoms in the primitive cell, and ended within 0.03 Å of the higher symmetry of space group P6_3/mmc."]}, "run_times": {"this_property": ["Our DFT code, r²SCAN single point, 2 runs (10 atoms): 8 s (36 k-points) and 14 s (150 k-points) on 4 vCPUs (AMD EPYC).", "Our DFT code, r²SCAN single point with band energies, 2 runs (10 atoms, 36 k-points): 10 s (bands at 8 k-points) and 17 s (bands at 40 k-points) on 4 vCPUs (AMD EPYC).", "Our DFT code, HSE06 single point with band energies (10 atoms, 3×3×3 k-mesh, bands at 1 k-point): 64 s on 16 vCPUs (Intel Xeon).", "Our DFT code, r²SCAN single point with band energies (10 atoms, 80 k-points, bands at 4 k-points): 14 s on 4 vCPUs (Intel Xeon 6975P-C).", "Our DFT code, r²SCAN DFPT Γ-point phonons, permittivity and Born charges with their ground state (10 atoms, 36 k-points, further k-points of its own for the field's response): 2.8 min on 4 vCPUs (Intel Xeon Platinum 8175M).", "pydefect, finite-size charge corrections, 22 runs: 2 to 3 s each on 4 vCPUs (AMD EPYC), summing to 50 s.", "Its runs, timed or not, include those on the perfect crystal, and any on an element, but not those behind its hull of competing phases."]}}